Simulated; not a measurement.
{"formula": "CaY2O4", "space_group": "Cmcm", "property": "point defect", "of": {"defect": "Ca vacancy"}, "method": {"name": "r²SCAN supercell at one k-point, searched from several starting structures in PBEsol, corrected for its size, and set against HSE06's band edges", "program": "VASP 6.6.1, with our DFT code for the band edges and the permittivity, and pydefect 0.10.1 for the correction"}, "notes": ["Charges from +4 to −2 were calculated, in a supercell of 70 atoms whose images lie 9.9 Å apart. There, at one mean-value k-point, away from Γ, VASP relaxed 38 defect structures with PBEsol, and then, with r²SCAN, the best at each charge that the defect held. A relaxation stops, often at its first step in the second functional, once it is predicted to gain under 4 meV more in the first or 8 meV in the second, and that gain is counted. One that runs out of steps may have up to 50 meV left. The size correction (after Kumagai and Oba) uses a static permittivity of 17 to 45 by axis.", "Only the nearest neighbours are listed, so longer bonds may be left out.", "The remaining notes are on the crystal's structure and ground state.", "The gap in r²SCAN is typically 20 to 30% too narrow, by our tests."], "caution": "Some of these results are doubtful; see the notes after them.", "values": {"stable_charges": null, "transition_levels": null, "formation_energy_with_fermi_level_at_valence_band_top_eV": null, "formation_energy_with_fermi_level_in_mid_gap_eV": null}, "structure": {"cell": {"a": 3.299, "b": 10.991, "c": 10.884}, "sites": [["Ca", "4c", 0, 0.1122, 0.25], ["Y", "8f", 0, 0.3677, 0.0745], ["O", "4a", 0, 0, 0], ["O", "4c", 0, 0.4673, 0.25], ["O", "8f", 0, 0.2673, 0.6133]], "relaxed_in": "r²SCAN", "starting_structure": "a calculated one from the Materials Project"}, "ground_state": {"method": "r²SCAN", "program": "our DFT code", "energy_above_hull_meV_per_atom": 74, "magnetic_order": "none"}, "notes_on_the_results": {"notes": ["The band edges are HSE06's, by our DFT code, 4.7 eV apart. Aligned by the mean electrostatic potential, HSE06's valence-band top lies 0.74 eV below r²SCAN's, and its conduction-band bottom 0.28 eV above r²SCAN's, whose gap is 3.70 eV with the supercell's settings. Unless it is said below, a deep level stays put while those edges move, so its depth changes by that edge's shift.", "The defect's levels aren't settled, since at a charge of 0 a run didn't finish or didn't settle.", "The study goes on without counting those runs of the defect, so none of the numbers below is settled. As the Fermi level rises through the gap, the defect's charge goes from +3 to +1, then −1, then −2. (+3/+1) lies 0.54 eV above the valence-band top and 4.18 eV below the conduction-band bottom. It takes more than one electron at once (negative U), and there the charge +2 lies 0.35 eV higher. (+1/−1) isn't settled: it comes out 0.87 eV above the valence-band top and 3.85 eV below the conduction-band bottom, but would move towards the trapped hole's level by as much as that one is too deep, divided by its change of charge. The crossing (+1/−2) doesn't depend on that, and lies 1.04 eV above the valence-band top. (−1/−2) lies 1.40 eV above the valence-band top and 3.32 eV below the conduction-band bottom: its hole traps itself on a single O (one with 1 Ca and 2 Y neighbours). That comes from the closed shell's own orbital, counted from the band edge, which avoids the self-interaction that spreads such a carrier. This level moves with that edge, so HSE06's shift is no part of its depth.", "At a charge of −2, its 6 nearest O (at first 2.29 to 2.59 Å away) move about 0.15 Å outwards. At a charge of +1, with one unpaired electron and 94% of the atoms' spin on two O, one O atom nearby moves 1.0 Å, and then has 1 O at 1.35 Å, while one other O atom moves 1.0 Å. At a charge of +3, with one unpaired electron and 95% of the atoms' spin on two O, one O atom nearby moves 1.1 Å, and then has 1 O at 1.35 Å, while 3 other O atoms move 0.8 to 0.9 Å, and 4 atoms have between them formed 2 O–O bonds of 1.35 to 1.51 Å. At a charge of −1 the defect has the trapped hole. 80% of its orbital is on one O. The O's 2 bonds to Y, of 2.13 Å, lengthen by 0.17 Å, and its bond to Ca, of 2.21 Å, lengthens by 0.12 Å.", "Formation energy, not settled: 1.36 eV with the Fermi level in mid-gap (1.86 eV at the valence-band top and −3.36 eV at the conduction-band bottom), under the conditions of growth that favour the defect most, with a chemical potential, counted from the element at 0 K, of −5.34 eV for Ca, in equilibrium with O₂ gas at 1000 K and 1 bar and solid CaO from the Materials Project. Under the conditions that favour it least, it costs 5.34 eV more. Where the energy is below zero, the defect would form until it had moved the Fermi level. These energies put the crystal 74 meV per atom above its competing phases of other formulas, so it is taken as level with them, which narrows the chemical potentials' range or fixes them.", "At a charge of −1 the defect can capture an electron from the conduction-band bottom, which frees 3.32 eV. Its luminescence isn't settled, since its levels aren't, so these numbers are only for information. The atoms then move, by 2.7 amu^½ Å in mass-weighted distance, and give 1.26 eV to phonons, so the emission peaks at 2.07 eV. Of that relaxation, 0.42 eV is the correction for the cell's size, mostly for the ions' polarisation beyond it. The motion and its forces are only those within the cell. By the forces that set off that motion, the phonons' mean energy is 45 meV, and so the Huang–Rhys factor is 28. That makes the band 0.56 eV wide at half its height in the cold, and 0.67 eV at 300 K. The two states' parabolas cross 0.85 eV up, which is the classical barrier to capture without light. Any error in HSE06's gap passes into these energies.", "At a charge of +4 and 0 at least one starting structure didn't settle, or rearranged the whole cell, and is left out. At a charge of 0 or above, the vacancy's holes can bond the anions around it in many ways. So further starting structures brought those anions together, or moved one towards the empty site. The most promising new structures, if any, were also relaxed in r²SCAN, and count where it finds them clearly lower. A still lower one isn't ruled out.", "The remaining notes are on the crystal's structure and ground state.", "Another structure of this formula, one from the Materials Project in space group Fd-3m, lies 17 meV per atom below the crystal."], "on_the_method": {"known_error": "This sort of defect wasn't checked systematically, but donors' levels deeper than 0.1 eV were 0.4 eV from measured ones on average, and anion vacancies' 0.6 eV; formation energies were 0.5 eV off for Schottky and Frenkel pairs, nearly all in halides, and a like calculation of neutral oxygen vacancies was 0.8 eV off."}}, "run_times": {"this_property": ["Our DFT code, r²SCAN single point (14 atoms, 81 k-points): 7 s on 4 vCPUs (AMD EPYC).", "Our DFT code, HSE06 single point (14 atoms, 24 k-points): 10 s on 16 vCPUs (AMD EPYC).", "Our DFT code, r²SCAN single point with band energies (14 atoms, 96 k-points, bands at 4 k-points): 7 s on 4 vCPUs (AMD EPYC).", "Our DFT code, r²SCAN DFPT Γ-point phonons, permittivity and Born charges with their ground state (14 atoms, 81 k-points, further k-points of its own for the field's response): 35 s on 16 vCPUs (AMD EPYC).", "pydefect, finite-size charge corrections, 43 runs: 2 to 6 s each on 4 vCPUs, summing to 1.8 min.", "Its runs, timed or not, include those on the perfect crystal, and any on an element, but not those behind its hull of competing phases."]}}